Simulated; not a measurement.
{"formula": "YAl3N4", "space_group": "Cm", "property": "a dopant's or impurity's charge states, levels and formation energy", "of": {"defect": "Cl on N's site", "site": ["N", "2a", 0.3036, 0, 0.2896]}, "series": ["Guests on N's site in YAl3N4 (Cm)", "Cl on N's site in different crystals"], "results": {"r²SCAN": {"method": {"name": "r²SCAN supercell at one k-point, searched from several starting structures in PBEsol, corrected for its size, and set against HSE06's band edges, with the energies of the states that are stable or nearly so from a larger supercell of 144 atoms", "program": "VASP 6.6.1 for the supercells and the alignment of the band edges, and our DFT code for the host's permittivities, gap in HSE06 and competing phases, with our own scripts for the search, the relaxations and the size correction", "known_error": "As it's run here, against 16 measured levels of s and p elements on a site (12 in Si or Ge), this method was 0.09 eV off on average, or 7% of the gap (34% at worst), where guessing mid-gap is 31% off. That passed our mark. It gave no value for 2 more. The tests of the method as it's run here weren't blind: the calculation, and our rules for which values count, were refined after results on those cases had been seen, though nothing was fitted to them. Formation energies were checked only for 8 interstitial 3d metals in Si, and were 0.43 eV (16%) from measured ones on average, and mostly too low.", "formation_energies": "They are VASP's, all lowered by 0.19 eV, which is our DFT code's difference from it on single points at a charge of +2, each with its own elements. That is because VASP's PAW files here are lighter."}, "values": {"host_band_gap_in_HSE06_eV": 3.71, "stable_charges": [2, 1], "further_charges_may_be_stable": true, "transition_levels": [{"charges": "+2/+1", "above_valence_band_eV": null, "below_conduction_band_eV": null}], "formation_energy_with_fermi_level_at_valence_band_top_eV": {"+2": -4.07, "+1": null}, "formation_energy_with_fermi_level_in_mid_gap_eV": -0.36, "growth_for_these_energies": {"favours_the_defect": "most", "chemical_potentials_from_elements_at_0_K_eV": {"Cl": -3.26, "N": -2.89}, "in_equilibrium_with": ["the phases into which the crystal would decompose, in its place", "solid YAl₂ from the Materials Project", "solid AlN from the Materials Project", "solid YN from the Materials Project", "solid Y₂NCl₃ from the Materials Project"]}}, "bader_charges": {"method": "Bader's partition of r²SCAN's density in our DFT code, on VASP's structures and spins, in units of e. They are usually much smaller than formal charges.", "by_the_cell's_charge": {"+2": {"guest": -0.95, "atom_that_it_replaces": -2.46, "nearest_neighbours": [{"element": "Y", "count": 1, "mean_charge": 1.99, "in_the_perfect_crystal": 1.93}, {"element": "Al", "count": 4, "mean_charge": 2.48, "in_the_perfect_crystal": 2.48}]}}}, "second_code": {"method": "Our DFT code repeated the stable states in r²SCAN as single points on VASP's structures and spins, with its own PAW files and its own energies of the elements. It then searched each for a lower electronic state, with the spin free and the atoms held. The structures, the band edges, any change in a larger supercell and any hydrogen-like estimate are taken from the first calculation, so those aren't checked.", "formation_energy_from_the_elements_in_mid_gap": {"dft_eV": -0.73, "difference_as_percent": -34.4}, "search_by_charge": {"+2": "It found no state more than 0.05 eV lower."}}}, "HSE06": {"method": {"name": "HSE06 supercell at one k-point, with the atoms relaxed from where r²SCAN left them after a search in PBEsol, and corrected for its size, with r²SCAN's changes of energy in a larger supercell of 144 atoms", "program": "Our DFT code, after the semilocal runs in VASP 6.6.1, with our own scripts for the search, the relaxations and the size correction", "known_error": "As it's run here, against 18 measured levels of s and p elements on a site (13 in Si or Ge), this method was 0.08 eV off on average, or 9% of the gap (36% at worst), and mostly too high, where guessing mid-gap is 32% off. That passed our mark. The tests of the method as it's run here weren't blind: the calculation, and our rules for which values count, were refined after results on those cases had been seen, though nothing was fitted to them."}, "values": {"host_band_gap_eV": 3.73, "stable_charges": null, "transition_levels": [{"charges": "+2/+1", "above_valence_band_eV": null, "below_conduction_band_eV": null}, {"charges": "+1/0", "above_valence_band_eV": null, "below_conduction_band_eV": null}]}}, "DD-RSH-CAM": {"method": {"name": "DD-RSH-CAM supercell at one k-point, with the atoms relaxed from where r²SCAN left them after a search in PBEsol, and also from where the other hybrid did, and corrected for its size, with r²SCAN's changes of energy in a larger supercell of 144 atoms", "program": "Our DFT code, after the semilocal runs in VASP 6.6.1, with our own scripts for the search, the relaxations and the size correction", "known_error": "As it's run here, against 16 measured levels of s and p elements on a site (13 in Si or Ge), this method was 0.10 eV off on average, or 10% of the gap (42% at worst), and mostly too high, where guessing mid-gap is 31% off. That passed our mark. It gave no value for 2 more. The tests of the method as it's run here weren't blind: the calculation, and our rules for which values count, were refined after results on those cases had been seen, though nothing was fitted to them."}, "values": {"host_band_gap_eV": 4.26, "stable_charges": [2, 0], "further_charges_may_be_stable": true, "transition_levels": [{"charges": "+2/0", "above_valence_band_eV": 4.17, "below_conduction_band_eV": 0.09}]}}}, "formation_energy_from_the_elements_in_mid_gap": {"about": "The guest comes from its element at 0 K, and any atom that it replaces returns to its own, so no compound limits their chemical potentials. The Fermi level is in the middle of HSE06's gap, and each method has its own lowest charge there. The elements have r²SCAN's structures and magnetic orders in each method, but for weak moments and moves worth under 0.05 eV, and any change that r²SCAN found in a larger supercell is added in each. Unless it's noted otherwise, the r²SCAN and rev-vdW-DF2 values are VASP's, shifted by our DFT code's difference from it on single points in r²SCAN. The HSE06 value comes from the same code and supercells as its levels, with no dispersion forces. The rev-vdW-DF2 value comes from single points in VASP on r²SCAN's structures and spins, at each charge within 0.5 eV of the lowest in r²SCAN. HSE06's and rev-vdW-DF2's formation energies haven't been checked against measurements.", "r²SCAN": {"program": "VASP, shifted towards our DFT code", "charge": 2, "energy_eV": -0.73}, "HSE06": {"program": "our DFT code", "charge": 2, "energy_eV": -0.81, "by_charge_with_fermi_level_at_valence_band_top_eV": {"+2": -4.54}}, "rev-vdW-DF2": {"program": "VASP, shifted towards our DFT code", "charge": 2, "energy_eV": -0.35}, "agreement": {"on_the_sign": "they agree", "spread_eV": 0.46, "spread_as_percent_of_the_mean_size": 73}}, "explaining_quantities": {"about": "These are for the first supercell, and the charges that came out stable, except those whose energy is only an estimate. Each functional relaxes from the last one's structure, and stops once it's predicted to gain under 8 meV more (16 in r²SCAN, after its first step), so distances may be a few hundredths of an Å off its own minimum, or still the last one's. One k-point can split bonds that should be equal, by as much as 6% for a soft centre in a narrow gap, and so a splitting of that size doesn't show a real distortion. A guest's move off its site may be false too. Orbitals are Kohn–Sham ones at the supercell's one k-point, which misses the band edges, and count from that functional's own valence-band top with no correction for the cell's charge, so they aren't transition levels. The nearest atoms needn't all be bonded.", "host_band_edges_on_r²SCAN's_structure_with_the_mean_potentials_aligned": {"r²SCAN": {"valence_band_top_eV": 0.0, "conduction_band_bottom_eV": 2.99}, "HSE06": {"valence_band_top_eV": -0.67, "conduction_band_bottom_eV": 3.04}}, "host_static_permittivity_in_r²SCAN_principal_values": [9.7, 9.8, 11.6], "r²SCAN": {"moments_and_shares": "within VASP's atomic spheres", "nearest_atoms_of_the_replaced_atom_Å": {"Al": [2.0, 2.0, 2.02, 2.06]}, "by_charge": {"+2": {"nearest_atoms_Å": {"Al": [2.4, 2.4, 2.57, 2.95]}, "guest_off_its_site_Å": 0.03, "largest_move_of_a_host_atom_Å": 0.92, "the_cell's_moment_μB": 0, "highest_filled_orbital": {"eV": -0.16, "percent_on_the_guest": 0}, "lowest_empty_orbital": {"eV": 3.67, "percent_on_the_guest": 2}}}}, "HSE06": {"moments_and_shares": "Hirshfeld's and Voronoi's, in our DFT code", "nearest_atoms_of_the_replaced_atom_Å": {"Al": [2.0, 2.0, 2.03, 2.07]}, "by_charge": {"+2": {"is_settled": false, "nearest_atoms_Å": {"Al": [2.41, 2.41, 2.57, 2.95]}, "guest_off_its_site_Å": 0.03, "largest_move_of_a_host_atom_Å": 0.92, "the_cell's_moment_μB": 0, "highest_filled_orbital": {"eV": -0.16, "percent_on_the_guest": 0}, "lowest_empty_orbital": {"eV": 4.45, "percent_on_the_guest": 2}}}}, "DD-RSH-CAM": {"moments_and_shares": "Hirshfeld's and Voronoi's, in our DFT code", "nearest_atoms_of_the_replaced_atom_Å": {"Al": [2.0, 2.0, 2.03, 2.07]}, "by_charge": {"+2": {"nearest_atoms_Å": {"Al": [2.41, 2.41, 2.58, 2.97]}, "guest_off_its_site_Å": 0.03, "largest_move_of_a_host_atom_Å": 0.93, "the_cell's_moment_μB": 0, "highest_filled_orbital": {"eV": -0.16, "percent_on_the_guest": 0}, "lowest_empty_orbital": {"eV": 5.06, "percent_on_the_guest": 2}}, "0": {"nearest_atoms_Å": {"Al": [2.34, 2.34, 2.58], "N": [2.85, 2.86]}, "guest_off_its_site_Å": 0.9, "largest_move_of_a_host_atom_Å": 1.03, "the_cell's_moment_μB": 0, "highest_filled_orbital": {"eV": 2.98, "percent_on_the_guest": 9}, "lowest_empty_orbital": {"eV": 5.13, "percent_on_the_guest": 2}}}}}, "structure": {"host": {"relaxed_in": "r²SCAN", "relaxed_by": "our DFT code", "cell": {"a": 11.845, "b": 3.271, "c": 5.736, "beta": 118.34}, "sites": [["Y", "2a", 0, 0, 0], ["Al", "2a", 0.2359, 0, 0.8852], ["Al", "2a", 0.4979, 0, 0.4855], ["Al", "2a", 0.7508, 0, 0.414], ["N", "2a", 0.053, 0, 0.6809], ["N", "2a", 0.3036, 0, 0.2896], ["N", "2a", 0.5731, 0, 0.2669], ["N", "2a", 0.7878, 0, 0.784]], "starting_structure": "an ordered model of a disordered alloy, made by putting other elements into a structure from the Materials Project or the Crystallography Open Database and relaxing it with the learned potential PET-OMat"}, "defect_in_r²SCAN": {"supercell_vectors_Å": [[0.0, -9.812, 0.0], [9.133, 0.0, 5.029], [-8.634, -4.906, 5.067]], "the_16_nearest_atoms_from_the_guest_by_charge_Å": {"+2": [["Al", -1.18, -1.94, 0.77], ["Al", -1.18, 1.94, 0.77], ["Al", 0.31, 0.0, -2.55], ["Al", 2.56, 0.0, 1.46], ["N", -2.74, 1.65, -0.11], ["N", -2.74, -1.65, -0.11], ["Y", -2.86, 0.0, -1.46], ["N", -0.02, -3.29, 0.06], ["N", -0.02, 3.29, 0.06], ["N", 1.16, 1.64, -2.6], ["N", 1.16, -1.64, -2.6], ["N", 1.99, 1.66, 2.06], ["N", 1.99, -1.67, 2.07], ["N", 3.41, 0.0, -0.12], ["N", -1.59, -1.67, 2.56], ["N", -1.58, 1.67, 2.56]]}}}, "notes": {"on all the methods": ["Charges from +2 to 0 were calculated, in a supercell of 72 atoms whose images lie 9.8 Å apart. There, at one mean-value k-point, away from Γ, VASP relaxed 102 defect structures with PBEsol, and then, with r²SCAN, the best at each charge that the defect held. A relaxation stops, often at its first step in the second functional, once it is predicted to gain under 4 meV more in the first or 8 meV in the second (16 after its first step), and that gain is counted. One that runs out of steps may have up to 50 meV left. The size correction (after Kumagai and Oba) uses a static permittivity of 9.7 to 11.6 by axis. Of the structures in PBEsol, 28 began from random distortions on the reported site, at charges of +2, +1 and 0, and twelve of these came to no usable end. Where PBEsol left other forms near the best there, the lowest few were relaxed in r²SCAN too. Last, three in PBEsol began from the best structure of a nearby charge. That stage found no clearly lower state that is counted. Each of three sites of N had its own search through the charges. The numbers here are for the site N2, on which the defect costs least in PBEsol at a charge of +2. Of the four sites that N has, only three were calculated.", "The levels on the other sites are only for information, and are from r²SCAN's energies in the first supercell, counted from HSE06's valence-band top. On N1 it costs 2.51 eV more in mid-gap, and has (+2/+1) at 3.09 eV; (+1/−1) unsettled at 3.45 eV, though that isn't settled. On N3 it costs 2.91 eV more in mid-gap, and has (+2/+1) at 2.55 eV; (+1/0) at 2.83 eV. On N1 the levels aren't settled, since at a charge of −4 a rearrangement reached the far half of the cell. Started from the same rearrangement, the perfect supercell gains nothing that matters in PBEsol, so the rearrangement is the defect's own, and reaches too far for this cell. So a lower state on another site may have been missed.", "Only the nearest neighbours are listed, so longer bonds may be left out.", "An element's sites are numbered in the order in which the structure lists them.", "Every value leaves out spin–orbit coupling, which in r²SCAN hardly changes the host's gap.", "The host was relaxed with its symmetry kept. On a coarser k-mesh that both codes took, VASP's gap with the supercell's PAW files differs from our DFT code's in HSE06 by −0.021 eV (−0.6%), and in DD-RSH-CAM by −0.032 eV (−0.8%).", "DD-RSH-CAM's share of exact exchange comes from the electronic permittivity in r²SCAN, and wasn't made self-consistent. Fitted to the screening in the random-phase approximation on r²SCAN's bands, its inverse range is 1.39 Å⁻¹.", "The search can still miss a lower structure. In 91 settled defects of a random sample, twelve further random starting structures at each charge that they held lowered the least energy at some Fermi level by over 0.1 eV in 11, in r²SCAN's first supercell. The median of those falls was 0.4 eV (17% of the gap), and the largest 1.9 eV. Counting unstable charges too, 27 of 424 states fell by over 0.1 eV. This record's values include no such further random structures.", "To scale any error here, 0.1 eV is 2.7% of this crystal's gap in HSE06. The tests and other runs of ours that the methods' notes cite mostly used earlier builds of the programs."], "on r²SCAN": ["Aligned by the mean electrostatic potential, HSE06's valence-band top lies 0.67 eV below r²SCAN's, and its conduction-band bottom 0.05 eV above r²SCAN's, whose gap is 2.99 eV with the supercell's settings. Unless it is said below, a deep level stays put while those edges move, so its depth changes by that edge's shift.", "With r²SCAN, VASP also relaxed the states that are stable or nearly so in a larger supercell, of 144 atoms whose images lie 12.4 Å apart, and corrected them likewise. That changed their energies by −0.20 eV at +2, −0.09 eV at +1 with the electron trapped and +0.10 eV at 0. The results include those changes, while the structures are the first cell's. Any other charge takes the change of the nearest one that was repeated without a trapped carrier. Counting from the valence-band top, the first cell alone gave (+2/+1) at 3.34 eV; (+1/0) not settled. A still larger cell might move the formation energy by up to as much again, either way.", "The level (+2/+1) isn't settled: at a charge of +1, the search for a trapped electron found, as its lowest, one that has at most a quarter of its orbital on any one atom, and whose depth this method can't give. Such a carrier can still be a small polaron that one atom shares with its neighbours. By r²SCAN or r²SCAN+rVV10, with the self-interaction taken out, most that we examined had over two thirds of their orbital on seven atoms. It isn't known whether the defect can turn negative.", "At a charge of +2, it has 4 Al at 2.40 to 2.95 Å and 1 Y at 3.21 Å, where N had 4 Al at 2.00 to 2.06 Å and 1 Y at 3.16 Å, and one Al atom has moved 0.9 Å away from the defect's site.", "At a charge of 0 it or the atoms near it can rearrange, but the best such structure that was found misses being stable by 0.30 eV where it comes nearest: it has 3 Al at 2.32 to 2.55 Å and 2 Y at 3.02 Å, where N had 4 Al at 2.00 to 2.06 Å (of which 1 Al is now 3.23 Å away), and lies 0.9 Å off the site, and one Al atom has moved 1.0 Å away from the defect's site.", "These energies put the crystal 276 meV per atom above its competing phases of other formulas, so it is taken as level with them, which narrows the chemical potentials' range or fixes them.", "These further numbers aren't settled. A state at a charge of +1 isn't counted, since a carrier might trap itself more deeply. If it is counted, then by r²SCAN's own states, at +2, +1 and 0, (+1/0) lies 0.03 eV inside the conduction band, and (+2/+1) lies 0.09 eV inside the conduction band. At a charge of +1 the search for a trapped electron found one that is bound by 0.33 eV, but only 22% of it lies on its leading atom. The distortion that traps the electron costs 0.97 eV, so that its light would peak at 2.41 eV.", "Whether a charge more negative than +1 is stable isn't known, since that turns on an energy that this method can't give.", "These numbers aren't settled, and are only for information. With the Fermi level at the valence-band top, the formation energy came out at −0.51 eV or less at a charge of +1 and 3.17 eV or less at 0. A bound isn't a run's energy, but that of the next charge with a weakly bound carrier added.", "Cl₂ and N₂ are taken as no richer than at 1000 K and 1 bar, and all else is at 0 K. With the Fermi level less than 2.03 eV above the valence-band top its energy is below zero, so it would form until it had pushed the Fermi level back. No growth is in equilibrium with so unstable a crystal. ", "The supercell's shape and volume were held, and the strain around this Cl reaches its images, so the formation energies may be too high or too low.", "HSE06 often makes so wide a gap too narrow, by a few tenths of an eV or, in the widest, by over 2 eV, so levels may lie further from one edge or both than is given, and one just inside the true gap may be missed. The edges' error also passes into the formation energies of charged states, and of those with a shallow or localised carrier.", "The chemical potentials rest on energies at 0 K in r²SCAN, by our DFT code, of the elements, the host and any competing phases, each relaxed within its symmetry and searched for lower magnetic states in small cells. Those phases were picked from lists of known and predicted crystals by earlier calculations and learned potentials' estimates, so one may have been missed. Unmeasured cells that seem to be only the host with a little of the guest weren't counted."], "on HSE06": ["Our DFT code then relaxed the perfect cell and five of the defect's structures in HSE06, on the same lattice. The perfect cell's atoms moved by up to 0.01 Å, which gained 0.02 eV, and the defect's structures were given the same moves beforehand. The valence-band top and the gap of 3.73 eV are HSE06's by our DFT code for the crystal's own cell, whose atoms were relaxed likewise, but on a k-mesh and with its symmetry kept. That widened the gap by 0.02 eV.", "At each structure's end our DFT code searched for a lower electronic state, with the net spin free. The atoms were held in that search, so it can miss a state that is lower only once they have moved. For the states that count it found none more than 0.03 eV lower.", "With r²SCAN, VASP also relaxed the states that are stable or nearly so in a larger supercell, of 144 atoms whose images lie 12.4 Å apart, and corrected them likewise. That changed their energies by −0.20 eV at +2, −0.09 eV at +1 and +0.10 eV at 0. HSE06 wasn't run in that cell, and its energies at those charges are given the same changes. Any other charge takes the change of the nearest one that was repeated without a trapped carrier. Where its own electron is spread and not trapped, that state takes the change of the one without it.", "As the Fermi level rises through the gap, the defect's charge seems to go from +2 to +1, then 0. (+2/+1) isn't settled: at a charge of +1, the search for a trapped electron found, as its lowest, one that has at most a quarter of its orbital on any one atom, and whose depth this method can't give. Such a carrier can still be a small polaron that one atom shares with its neighbours. By r²SCAN or r²SCAN+rVV10, with the self-interaction taken out, most that we examined had over two thirds of their orbital on seven atoms. (+1/0) isn't settled: at a charge of +1, the search for a trapped electron found, as its lowest, one that has at most a quarter of its orbital on any one atom, and whose depth this method can't give. It isn't known whether the defect can turn negative.", "Counting from the valence-band top, the study from r²SCAN's energies, in HSE06's gap of 3.71 eV on r²SCAN's structure, has (+2/+1) not settled; (+1/0) not settled. Not all of that study's levels are settled.", "At a charge of +2, it has 4 Al at 2.41 to 2.95 Å and 1 Y at 3.21 Å, where N had 4 Al at 2.00 to 2.07 Å and 1 Y at 3.16 Å, and one Al atom has moved 0.9 Å away from the defect's site.", "At a charge of 0 it can rearrange, but the best such structure that was found misses being stable by 0.14 eV where it comes nearest: it has 3 Al at 2.33 to 2.57 Å and 2 Y at 3.02 Å, where N had 4 Al at 2.00 to 2.07 Å (of which 1 Al is now 3.21 Å away), and lies 0.9 Å off the site, and one Al atom has moved 1.0 Å away from the defect's site.", "The defect's own relaxation in HSE06 gained 0.01 eV at +2, 0.21 eV at +1 and 0.02 eV at 0.", "These further numbers aren't settled. By HSE06's own states, at +2, +1 and 0, the metastable (+1/0) lies 0.07 eV below the conduction-band bottom, (+2/0) lies 0.02 eV below the conduction-band bottom and (+2/+1) lies 0.02 eV inside the conduction band.", "HSE06 often makes so wide a gap too narrow, by a few tenths of an eV or, in the widest, by over 2 eV, so levels may lie further from one edge or both than is given, and one just inside the true gap may be missed."], "on DD-RSH-CAM": ["Our DFT code then relaxed the perfect cell and six of the defect's structures in DD-RSH-CAM, on the same lattice. The perfect cell's atoms moved by up to 0.01 Å, which gained 0.03 eV, and the defect's structures were given the same moves beforehand. The valence-band top and the gap of 4.26 eV are DD-RSH-CAM's by our DFT code for the crystal's own cell, whose atoms were relaxed likewise, but on a k-mesh and with its symmetry kept. That widened the gap by 0.04 eV. DD-RSH-CAM's share of exact exchange falls from 100% at short range to 20% at long range, which is the inverse of the crystal's electronic permittivity, and is half way between at 0.3 Å.", "At each structure's end our DFT code searched for a lower electronic state, with the net spin free. The atoms were held in that search, so it can miss a state that is lower only once they have moved. For the states that count it found none more than 0.03 eV lower.", "At a charge of +1 the defect was also relaxed from the structure and spin that it has in HSE06, which gave no clearly lower state that it holds tightly.", "With r²SCAN, VASP also relaxed the states that are stable or nearly so in a larger supercell, of 144 atoms whose images lie 12.4 Å apart, and corrected them likewise. That changed their energies by −0.20 eV at +2, −0.09 eV at +1 and +0.10 eV at 0. DD-RSH-CAM wasn't run in that cell, and its energies at those charges are given the same changes. Any other charge takes the change of the nearest one that was repeated without a trapped carrier. Where its own electron is spread and not trapped, that state takes the change of the one without it.", "As the Fermi level rises through the gap, the defect's charge goes from +2 to 0. (+2/0) lies 4.17 eV above the valence-band top and 0.09 eV below the conduction-band bottom. It takes more than one electron at once, but there the charge +1 lies 0.06 eV higher, so near that a negative U isn't shown. No negative state was found to be stable in the gap.", "Counting from the valence-band top, the study from r²SCAN's energies, in HSE06's gap of 3.7 eV, has (+2/+1) not settled; (+1/0) not settled. Not all of that study's levels are settled.", "At a charge of +2, it has 4 Al at 2.41 to 2.97 Å and 1 Y at 3.19 Å, where N had 4 Al at 2.00 to 2.07 Å and 1 Y at 3.16 Å, and one Al atom has moved 0.9 Å away from the defect's site. At a charge of 0, it has 3 Al at 2.34 to 2.58 Å and 2 Y at 3.02 Å, where N had 4 Al at 2.00 to 2.07 Å (of which 1 Al is now 3.23 Å away), and lies 0.9 Å off the site, and one Al atom has moved 1.0 Å away from the defect's site.", "The defect's own relaxation in DD-RSH-CAM gained 0.02 eV at +2, 0.02 eV at +1 and 0.04 eV at 0.", "No run was made at a negative charge, since the search stops where PBEsol shows no level of the defect's own for more electrons, so such a state isn't ruled out."]}, "run_times": ["HSE06 single point, with a search for lower states, in our DFT code (72 atoms): 175 s on 8 vCPUs (AMD EPYC).", "HSE06 relaxation, with a search for lower states, in our DFT code, 6 runs (72 atoms): 117 to 1,129 s each on 8 vCPUs (AMD EPYC, Intel Xeon).", "HSE06 band edges of the host in our DFT code (8 atoms): 15 s on 16 vCPUs (AMD EPYC).", "HSE06 relaxation of the host's own cell in our DFT code (8 atoms): 34 s on 8 vCPUs (AMD EPYC).", "HSE06 band edges of the host in our DFT code (8 atoms): 35 s on 8 vCPUs (Intel Xeon).", "DD-RSH-CAM single point, with a search for lower states, in our DFT code (72 atoms): 261 s on 8 vCPUs (AMD EPYC).", "DD-RSH-CAM relaxation, with a search for lower states, in our DFT code, 7 runs (72 atoms): 179 to 2,004 s each on 8 vCPUs (AMD EPYC, Intel Xeon).", "DD-RSH-CAM band edges of the host in our DFT code (8 atoms): 25 s on 16 vCPUs (AMD EPYC).", "DD-RSH-CAM relaxation of the host's own cell in our DFT code (8 atoms): 42 s on 8 vCPUs (AMD EPYC).", "DD-RSH-CAM band edges of the host in our DFT code (8 atoms): 39 s on 8 vCPUs (AMD EPYC).", "HSE06 single point of a reference in our DFT code, 2 runs (2 atoms): 6 to 8 s each on 8 vCPUs (AMD EPYC).", "r²SCAN single point, with a search for lower states, in our DFT code, 2 runs (72 atoms): 29 to 49 s each on 8 vCPUs (AMD EPYC).", "r²SCAN single point of a reference in our DFT code, 2 runs (2 atoms): 3 to 5 s each on 8 vCPUs (AMD EPYC)."]}